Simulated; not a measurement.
{"series": "On LaCl₃(10-10), one La atom takes one hfac after another", "what_changes": "their number", "about": "These values are gathered from the members' own records, and the series may have further members that aren't given here. A pair of members is compared in the methods that have both. The methods disagree on it if two put it in opposite orders, each by more than any stated margin, and it's otherwise too close to tell if one is within that margin. Signs are counted likewise. A percentage is null where the mean size is within the margin. Agreement between methods doesn't show that they're right.", "quantities": [{"quantity": "the energy to take up the last ligand from its acid, in eV", "methods_and_checks": ["A model of a step in thermal atomic layer etching. Materials and reagents are varied systematically, so this pair needn't be a known or workable etch. Each value is the energy of its equation's right side less the left, so a large positive one is a very unfavourable step. What isn't in square brackets is a gas. Each gas is the one written molecule, though some would condense or form dimers, as those of Al and Ga do strongly. Plane-wave PAW DFT, with no zero-point terms. Learned potentials proposed the structures, r²SCAN+rVV10 converged them, and any other method is a single point on those. RPBE has no dispersion term, so can put a state that dispersion binds, as it does a large adsorbed molecule, far too high. This sort missed our check against the temperatures at which chlorosilanes and TiCl₄ begin to etch fluoride powders, which tests only an order. Over 17 cases, the energy of an atom's whole removal from one flat face in r²SCAN+rVV10 put 28 of 38 like pairs (74%) in the measured order, where the mark was 75% and chance gives 50%. Those cases rest on seven slabs, and no other ligand or sort of surface was tested. With two or more ligands on the atom, one search alone can miss a far lower form. "], "members": [{"member": "1", "note": "[surface] + Hhfac → [La with 1 hfac] + HCl. hfac is hexafluoroacetylacetonate.", "r²SCAN+rVV10": -0.2, "HSE06-D3(BJ)": -0.13, "rev-vdW-DF2": -0.13, "RPBE": 0.35, "ωB97M-V": -0.21}, {"member": "2", "note": "[La with 1 hfac] + Hhfac → [La with 2 hfac] + HCl. With 2 hfac, a ligand is mainly bonded to a neighbouring La atom. hfac is hexafluoroacetylacetonate.", "r²SCAN+rVV10": -0.33, "HSE06-D3(BJ)": 0.02, "rev-vdW-DF2": -0.15, "RPBE": 0.95, "ωB97M-V": -0.43}, {"member": "3", "note": "[La with 2 hfac] + Hhfac → [La with 3 hfac] + HCl. With 2 hfac, a ligand is mainly bonded to a neighbouring La atom. hfac is hexafluoroacetylacetonate. By a learned potential, the surface with 3 hfac on its La atom and 3 Cl fewer is metastable by about 0.3 eV.", "r²SCAN+rVV10": 0.19, "HSE06-D3(BJ)": 0.34, "rev-vdW-DF2": 0.27, "RPBE": 1.09, "ωB97M-V": 0.18}], "agreement": {"margin": 0.03, "all methods but RPBE": {"on_each_member's_sign": {"agree": 2, "disagree": 0, "too_close_to_tell": 1}, "on_each_pair's_order": {"agree": 2, "disagree": 1}}, "all methods": {"on_each_member's_sign": {"agree": 1, "disagree": 2}, "on_each_pair's_order": {"agree": 2, "disagree": 1}}, "HSE06-D3(BJ) against r²SCAN+rVV10": {"on_each_member's_sign": {"agree": 2, "disagree": 0, "too_close_to_tell": 1}, "on_each_pair's_order": {"agree": 2, "disagree": 1}, "mean_difference": 0.19, "mean_absolute_difference_as_percent_of_the_mean_size": 79.2, "mean_absolute_difference_in_changes_between_members_as_percent_of_their_mean_size": 53.8}, "rev-vdW-DF2 against r²SCAN+rVV10": {"on_each_member's_sign": {"agree": 3, "disagree": 0}, "on_each_pair's_order": {"agree": 2, "disagree": 0, "too_close_to_tell": 1}, "mean_difference": 0.11, "mean_absolute_difference_as_percent_of_the_mean_size": 45.8, "mean_absolute_difference_in_changes_between_members_as_percent_of_their_mean_size": 21.2}, "ωB97M-V against r²SCAN+rVV10": {"on_each_member's_sign": {"agree": 3, "disagree": 0}, "on_each_pair's_order": {"agree": 3, "disagree": 0}, "mean_difference": -0.04, "mean_absolute_difference_as_percent_of_the_mean_size": 16.7, "mean_absolute_difference_in_changes_between_members_as_percent_of_their_mean_size": 17.3}, "RPBE against r²SCAN+rVV10": {"on_each_member's_sign": {"agree": 1, "disagree": 2}, "on_each_pair's_order": {"agree": 2, "disagree": 1}, "mean_difference": 0.91, "mean_absolute_difference_as_percent_of_the_mean_size": 379.2, "mean_absolute_difference_in_changes_between_members_as_percent_of_their_mean_size": 140.4}}}, {"quantity": "the energy for the atom to leave with its ligands, in eV", "methods_and_checks": ["A model of a step in thermal atomic layer etching. Materials and reagents are varied systematically, so this pair needn't be a known or workable etch. Each value is the energy of its equation's right side less the left, so a large positive one is a very unfavourable step. What isn't in square brackets is a gas. Each gas is the one written molecule, though some would condense or form dimers, as those of Al and Ga do strongly. Plane-wave PAW DFT, with no zero-point terms. Learned potentials proposed the structures, r²SCAN+rVV10 converged them, and any other method is a single point on those. RPBE has no dispersion term, so can put a state that dispersion binds, as it does a large adsorbed molecule, far too high. This sort missed our check against the temperatures at which chlorosilanes and TiCl₄ begin to etch fluoride powders, which tests only an order. Over 17 cases, the energy of an atom's whole removal from one flat face in r²SCAN+rVV10 put 28 of 38 like pairs (74%) in the measured order, where the mark was 75% and chance gives 50%. Those cases rest on seven slabs, and no other ligand or sort of surface was tested. With two or more ligands on the atom, one search alone can miss a far lower form. "], "members": [{"member": "1", "note": "[La with 1 hfac] → [vacancy] + LaCl₂(hfac).", "r²SCAN+rVV10": 4.56, "HSE06-D3(BJ)": 4.67, "rev-vdW-DF2": 4.08, "RPBE": 1.44, "ωB97M-V": 4.99}, {"member": "2", "note": "[La with 2 hfac] → [vacancy] + LaCl(hfac)₂. With 2 hfac, a ligand is mainly bonded to a neighbouring La atom.", "r²SCAN+rVV10": 4.45, "HSE06-D3(BJ)": 4.23, "rev-vdW-DF2": 3.81, "RPBE": 0.23, "ωB97M-V": 4.9}, {"member": "3", "note": "[La with 3 hfac] → [vacancy] + La(hfac)₃. By a learned potential, the surface with 3 hfac on its La atom and 3 Cl fewer is metastable by about 0.3 eV.", "r²SCAN+rVV10": 3.94, "HSE06-D3(BJ)": 3.59, "rev-vdW-DF2": 3.22, "RPBE": -1.02, "ωB97M-V": 4.31}], "agreement": {"margin": 0.03, "all methods but RPBE": {"on_each_member's_sign": {"agree": 3, "disagree": 0}, "on_each_pair's_order": {"agree": 3, "disagree": 0}}, "all methods": {"on_each_member's_sign": {"agree": 2, "disagree": 1}, "on_each_pair's_order": {"agree": 3, "disagree": 0}}, "HSE06-D3(BJ) against r²SCAN+rVV10": {"on_each_member's_sign": {"agree": 3, "disagree": 0}, "on_each_pair's_order": {"agree": 3, "disagree": 0}, "mean_difference": -0.153, "mean_absolute_difference_as_percent_of_the_mean_size": 5.3, "mean_absolute_difference_in_changes_between_members_as_percent_of_their_mean_size": 74.2}, "rev-vdW-DF2 against r²SCAN+rVV10": {"on_each_member's_sign": {"agree": 3, "disagree": 0}, "on_each_pair's_order": {"agree": 3, "disagree": 0}, "mean_difference": -0.613, "mean_absolute_difference_as_percent_of_the_mean_size": 14.2, "mean_absolute_difference_in_changes_between_members_as_percent_of_their_mean_size": 38.7}, "ωB97M-V against r²SCAN+rVV10": {"on_each_member's_sign": {"agree": 3, "disagree": 0}, "on_each_pair's_order": {"agree": 3, "disagree": 0}, "mean_difference": 0.417, "mean_absolute_difference_as_percent_of_the_mean_size": 9.7, "mean_absolute_difference_in_changes_between_members_as_percent_of_their_mean_size": 12.9}, "RPBE against r²SCAN+rVV10": {"on_each_member's_sign": {"agree": 2, "disagree": 1}, "on_each_pair's_order": {"agree": 3, "disagree": 0}, "mean_difference": -4.1, "mean_absolute_difference_as_percent_of_the_mean_size": 95.0, "mean_absolute_difference_in_changes_between_members_as_percent_of_their_mean_size": 296.8}}}, {"quantity": "the energy of the whole removal from this site, in eV", "methods_and_checks": ["A model of a step in thermal atomic layer etching. Materials and reagents are varied systematically, so this pair needn't be a known or workable etch. Each value is the energy of its equation's right side less the left, so a large positive one is a very unfavourable step. What isn't in square brackets is a gas. Each gas is the one written molecule, though some would condense or form dimers, as those of Al and Ga do strongly. Plane-wave PAW DFT, with no zero-point terms. Learned potentials proposed the structures, r²SCAN+rVV10 converged them, and any other method is a single point on those. RPBE has no dispersion term, so can put a state that dispersion binds, as it does a large adsorbed molecule, far too high. This sort missed our check against the temperatures at which chlorosilanes and TiCl₄ begin to etch fluoride powders, which tests only an order. Over 17 cases, the energy of an atom's whole removal from one flat face in r²SCAN+rVV10 put 28 of 38 like pairs (74%) in the measured order, where the mark was 75% and chance gives 50%. Those cases rest on seven slabs, and no other ligand or sort of surface was tested. With two or more ligands on the atom, one search alone can miss a far lower form. "], "members": [{"member": "1", "note": "[surface] + Hhfac → [vacancy] + LaCl₂(hfac) + HCl.", "r²SCAN+rVV10": 4.36, "HSE06-D3(BJ)": 4.53, "rev-vdW-DF2": 3.95, "RPBE": 1.79, "ωB97M-V": 4.77}, {"member": "2", "note": "[surface] + 2 Hhfac → [vacancy] + LaCl(hfac)₂ + 2 HCl.", "r²SCAN+rVV10": 3.93, "HSE06-D3(BJ)": 4.12, "rev-vdW-DF2": 3.53, "RPBE": 1.53, "ωB97M-V": 4.26}, {"member": "3", "note": "[surface] + 3 Hhfac → [vacancy] + La(hfac)₃ + 3 HCl.", "r²SCAN+rVV10": 3.6, "HSE06-D3(BJ)": 3.83, "rev-vdW-DF2": 3.21, "RPBE": 1.38, "ωB97M-V": 3.85}], "agreement": {"margin": 0.03, "all methods but RPBE": {"on_each_member's_sign": {"agree": 3, "disagree": 0}, "on_each_pair's_order": {"agree": 3, "disagree": 0}}, "all methods": {"on_each_member's_sign": {"agree": 3, "disagree": 0}, "on_each_pair's_order": {"agree": 3, "disagree": 0}}, "HSE06-D3(BJ) against r²SCAN+rVV10": {"on_each_member's_sign": {"agree": 3, "disagree": 0}, "on_each_pair's_order": {"agree": 3, "disagree": 0}, "mean_difference": 0.197, "mean_absolute_difference_as_percent_of_the_mean_size": 5.0, "mean_absolute_difference_in_changes_between_members_as_percent_of_their_mean_size": 7.9}, "rev-vdW-DF2 against r²SCAN+rVV10": {"on_each_member's_sign": {"agree": 3, "disagree": 0}, "on_each_pair's_order": {"agree": 3, "disagree": 0}, "mean_difference": -0.4, "mean_absolute_difference_as_percent_of_the_mean_size": 10.1, "mean_absolute_difference_in_changes_between_members_as_percent_of_their_mean_size": 2.6}, "ωB97M-V against r²SCAN+rVV10": {"on_each_member's_sign": {"agree": 3, "disagree": 0}, "on_each_pair's_order": {"agree": 3, "disagree": 0}, "mean_difference": 0.33, "mean_absolute_difference_as_percent_of_the_mean_size": 8.3, "mean_absolute_difference_in_changes_between_members_as_percent_of_their_mean_size": 21.1}, "RPBE against r²SCAN+rVV10": {"on_each_member's_sign": {"agree": 3, "disagree": 0}, "on_each_pair's_order": {"agree": 3, "disagree": 0}, "mean_difference": -2.4, "mean_absolute_difference_as_percent_of_the_mean_size": 60.5, "mean_absolute_difference_in_changes_between_members_as_percent_of_their_mean_size": 46.1}}}, {"quantity": "the energy of the whole removal from the bulk crystal, in eV", "methods_and_checks": ["A model of a step in thermal atomic layer etching. Materials and reagents are varied systematically, so this pair needn't be a known or workable etch. Each value is the energy of its equation's right side less the left, so a large positive one is a very unfavourable step. What isn't in square brackets is a gas. Each gas is the one written molecule, though some would condense or form dimers, as those of Al and Ga do strongly. Plane-wave PAW DFT, with no zero-point terms. Learned potentials proposed the structures, r²SCAN+rVV10 converged them, and any other method is a single point on those. RPBE has no dispersion term, so can put a state that dispersion binds, as it does a large adsorbed molecule, far too high. This sort missed our check against the temperatures at which chlorosilanes and TiCl₄ begin to etch fluoride powders, which tests only an order. Over 17 cases, the energy of an atom's whole removal from one flat face in r²SCAN+rVV10 put 28 of 38 like pairs (74%) in the measured order, where the mark was 75% and chance gives 50%. Those cases rest on seven slabs, and no other ligand or sort of surface was tested. With two or more ligands on the atom, one search alone can miss a far lower form. "], "members": [{"member": "1", "note": "[La's share of the crystal] + Hhfac → LaCl₂(hfac) + HCl.", "r²SCAN+rVV10": 2.93, "HSE06-D3(BJ)": 3.09, "rev-vdW-DF2": 2.63, "RPBE": 1.08, "ωB97M-V": 3.13}, {"member": "2", "note": "[La's share of the crystal] + 2 Hhfac → LaCl(hfac)₂ + 2 HCl.", "r²SCAN+rVV10": 2.49, "HSE06-D3(BJ)": 2.68, "rev-vdW-DF2": 2.21, "RPBE": 0.82, "ωB97M-V": 2.62}, {"member": "3", "note": "[La's share of the crystal] + 3 Hhfac → La(hfac)₃ + 3 HCl.", "r²SCAN+rVV10": 2.16, "HSE06-D3(BJ)": 2.38, "rev-vdW-DF2": 1.89, "RPBE": 0.67, "ωB97M-V": 2.21}], "agreement": {"margin": 0.03, "all methods but RPBE": {"on_each_member's_sign": {"agree": 3, "disagree": 0}, "on_each_pair's_order": {"agree": 3, "disagree": 0}}, "all methods": {"on_each_member's_sign": {"agree": 3, "disagree": 0}, "on_each_pair's_order": {"agree": 3, "disagree": 0}}, "HSE06-D3(BJ) against r²SCAN+rVV10": {"on_each_member's_sign": {"agree": 3, "disagree": 0}, "on_each_pair's_order": {"agree": 3, "disagree": 0}, "mean_difference": 0.19, "mean_absolute_difference_as_percent_of_the_mean_size": 7.5, "mean_absolute_difference_in_changes_between_members_as_percent_of_their_mean_size": 7.8}, "rev-vdW-DF2 against r²SCAN+rVV10": {"on_each_member's_sign": {"agree": 3, "disagree": 0}, "on_each_pair's_order": {"agree": 3, "disagree": 0}, "mean_difference": -0.283, "mean_absolute_difference_as_percent_of_the_mean_size": 11.2, "mean_absolute_difference_in_changes_between_members_as_percent_of_their_mean_size": 3.9}, "ωB97M-V against r²SCAN+rVV10": {"on_each_member's_sign": {"agree": 3, "disagree": 0}, "on_each_pair's_order": {"agree": 3, "disagree": 0}, "mean_difference": 0.127, "mean_absolute_difference_as_percent_of_the_mean_size": 5.0, "mean_absolute_difference_in_changes_between_members_as_percent_of_their_mean_size": 19.5}, "RPBE against r²SCAN+rVV10": {"on_each_member's_sign": {"agree": 3, "disagree": 0}, "on_each_pair's_order": {"agree": 3, "disagree": 0}, "mean_difference": -1.67, "mean_absolute_difference_as_percent_of_the_mean_size": 66.1, "mean_absolute_difference_in_changes_between_members_as_percent_of_their_mean_size": 46.8}}}]}